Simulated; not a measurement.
{"material": "amorphous Ca₀.₇Ti₀.₃O₁.₃ on GaN", "family": "amorphous insulators on GaN and silicon carbide", "design": {"channel": "GaN", "host": "Ca", "guest": "Ti", "share": 0.3, "nitrogen": 0}, "what": "one periodic stack of amorphous Ca₀.₇Ti₀.₃O₁.₃ and GaN(0001), with two interfaces", "formula": "Ca35Ga120Ti15H18N120O74", "method": "Quenched from the melt with the learned potential PET-MAD, and partly relaxed in r²SCAN with the channel's inner planes held. The barriers use this stack's line-up, HSE06 edges for the channel, and dielectric-dependent PBE0 edges for the vibrating glass. The channel is two mirrored halves, whose backs are capped with hydrogen and face each other across a gap.", "check_against_measurements": {"summary": "Barriers for holes were compared with 18 photoemission values from three groups, mostly of simple oxides on GaN. A change of insulator within one group's values was 0.63 eV off, against 1.03 eV for predicting no change, but among the metal oxides alone it was hardly better than predicting no change. Barriers for electrons failed the same check (1.6 eV off, no better than no change), and oxynitrides, the interface's own dipole and the other properties are unchecked.", "properties": {"barrier for holes": {"bar": "missed, with an error in a change of 0.63 eV, where 0.5 was allowed and predicting no change gives 1.03", "least_change_taken_as_resolved": "0.65 eV"}}, "failed": {"barrier for electrons": "an error in a change of 1.63 eV, against a bar of 0.50 and 1.60 for predicting no change"}}, "known_limit": "Against 12 measured cases on GaN and SiC, ten of this method's conduction edges were within about 0.8 eV, as often high as low. MgO's was about 3 eV too low, and that of an oxide of Al and Ti 1.5 eV too high. So a change in the barrier for electrons between insulators was no better than predicting none.", "caveats": ["By our own rule, a cell is partly crystallised if its cations' strongest Bragg peak is over half a perfect crystal's. Glassy ones have 0.15 to 0.4 of it, and some lie between.", "The hybrid's gaps of these glasses can miss those of real films by about 2 eV either way. Silica's is 9.9 eV against a measured 8.9 (Afanas'ev and Stesmans, 2000), and MgO's barriers on GaN are 2.3 eV for holes and 0.1 for electrons, against a measured 1.2 and 2.8 (Supardan and colleagues, 2019)."], "quench_ps": 13.8, "partly_crystallised": false, "strongest_bragg_peak_of_the_cations": 0.241, "barriers_ev": {"electrons": 1.263, "holes": 1.345}, "r2scan_gap_at_one_k_point_ev": 2.121, "largest_force_left_ev_angstrom": 0.055, "structure_from_learned_potential": {"lattice_angstrom": [[9.567, 5.524, 0.0], [-9.567, 5.524, 0.0], [0.0, 0.0, 51.042]], "sites_fractional": [["Ga", 0.0019, 0.4974, 0.5523], ["Ga", 0.1729, 0.8339, 0.5519], ["Ga", 0.0083, 0.003, 0.5478], ["Ga", 0.1689, 0.3314, 0.5507], ["Ga", 0.3304, 0.6589, 0.5521], ["Ga", 0.3361, 0.1653, 0.5505], ["Ga", 0.4955, 0.4937, 0.5523], ["Ga", 0.6664, 0.8282, 0.5488], ["Ga", 0.4982, 0.9987, 0.5496], ["Ga", 0.6673, 0.337, 0.5515], ["Ga", 0.8353, 0.664, 0.5421], ["Ga", 0.8366, 0.168, 0.5483], ["N", 0.1682, 0.6656, 0.5384], ["N", 0.3328, 0.999, 0.5368], ["N", 0.1726, 0.1691, 0.5363], ["N", 0.3348, 0.4984, 0.5376], ["N", 0.498, 0.829, 0.538], ["N", 0.5002, 0.333, 0.5376], ["N", 0.6645, 0.659, 0.5369], ["N", 0.8353, 0.9964, 0.5369], ["N", 0.6665, 0.1678, 0.5375], ["N", 0.8368, 0.4977, 0.5369], ["N", 0.0042, 0.8316, 0.5372], ["N", 0.0048, 0.3348, 0.537], ["Ga", 0.167, 0.6663, 0.5001], ["Ga", 0.3332, 0.0002, 0.4991], ["Ga", 0.1688, 0.1686, 0.4987], ["Ga", 0.3334, 0.4999, 0.4996], ["Ga", 0.4984, 0.8323, 0.4995], ["Ga", 0.4998, 0.3334, 0.4996], ["Ga", 0.6639, 0.6649, 0.4982], ["Ga", 0.8335, 0.9998, 0.4987], ["Ga", 0.6661, 0.1668, 0.4993], ["Ga", 0.8339, 0.4967, 0.4984], ["Ga", 0.0031, 0.835, 0.4982], ["Ga", 0.0016, 0.3342, 0.4992], ["N", 0.0, 0.5, 0.4863], ["N", 0.1667, 0.8333, 0.4863], ["N", 0.0, 0.0, 0.4863], ["N", 0.1667, 0.3333, 0.4863], ["N", 0.3333, 0.6667, 0.4863], ["N", 0.3333, 0.1667, 0.4863], ["N", 0.5, 0.5, 0.4863], ["N", 0.6667, 0.8333, 0.4863], ["N", 0.5, 0.0, 0.4863], ["N", 0.6667, 0.3333, 0.4863], ["N", 0.8333, 0.6667, 0.4863], ["N", 0.8333, 0.1667, 0.4863], ["Ga", 0.0, 0.5, 0.4479], ["Ga", 0.1667, 0.8333, 0.4479], ["Ga", 0.0, 0.0, 0.4479], ["Ga", 0.1667, 0.3333, 0.4479], ["Ga", 0.3333, 0.6667, 0.4479], ["Ga", 0.3333, 0.1667, 0.4479], ["Ga", 0.5, 0.5, 0.4479], ["Ga", 0.6667, 0.8333, 0.4479], ["Ga", 0.5, 0.0, 0.4479], ["Ga", 0.6667, 0.3333, 0.4479], ["Ga", 0.8333, 0.6667, 0.4479], ["Ga", 0.8333, 0.1667, 0.4479], ["N", 0.1667, 0.6667, 0.4354], ["N", 0.3333, 1.0, 0.4354], ["N", 0.1667, 0.1667, 0.4354], ["N", 0.3333, 0.5, 0.4354], ["N", 0.5, 0.8333, 0.4354], ["N", 0.5, 0.3333, 0.4354], ["N", 0.6667, 0.6667, 0.4354], ["N", 0.8333, 1.0, 0.4354], ["N", 0.6667, 0.1667, 0.4354], ["N", 0.8333, 0.5, 0.4354], ["N", 0.0, 0.8333, 0.4354], ["N", 1.0, 0.3333, 0.4354], ["Ga", 0.1667, 0.6667, 0.397], ["Ga", 0.3333, 1.0, 0.397], ["Ga", 0.1667, 0.1667, 0.397], ["Ga", 0.3333, 0.5, 0.397], ["Ga", 0.5, 0.8333, 0.397], ["Ga", 0.5, 0.3333, 0.397], ["Ga", 0.6667, 0.6667, 0.397], ["Ga", 0.8333, 1.0, 0.397], ["Ga", 0.6667, 0.1667, 0.397], ["Ga", 0.8333, 0.5, 0.397], ["Ga", 0.0, 0.8333, 0.397], ["Ga", 1.0, 0.3333, 0.397], ["N", 0.0, 0.5, 0.3845], ["N", 0.1667, 0.8333, 0.3845], ["N", 0.0, 0.0, 0.3845], ["N", 0.1667, 0.3333, 0.3845], ["N", 0.3333, 0.6667, 0.3845], ["N", 0.3333, 0.1667, 0.3845], ["N", 0.5, 0.5, 0.3845], ["N", 0.6667, 0.8333, 0.3845], ["N", 0.5, 0.0, 0.3845], ["N", 0.6667, 0.3333, 0.3845], ["N", 0.8333, 0.6667, 0.3845], ["N", 0.8333, 0.1667, 0.3845], ["Ga", 0.0, 0.5, 0.3462], ["Ga", 0.1667, 0.8333, 0.3462], ["Ga", 0.0, 0.0, 0.3462], ["Ga", 0.1667, 0.3333, 0.3462], ["Ga", 0.3333, 0.6667, 0.3462], ["Ga", 0.3333, 0.1667, 0.3462], ["Ga", 0.5, 0.5, 0.3462], ["Ga", 0.6667, 0.8333, 0.3462], ["Ga", 0.5, 0.0, 0.3462], ["Ga", 0.6667, 0.3333, 0.3462], ["Ga", 0.8333, 0.6667, 0.3462], ["Ga", 0.8333, 0.1667, 0.3462], ["N", 0.1667, 0.6667, 0.3336], ["N", 0.3333, 1.0, 0.3336], ["N", 0.1667, 0.1667, 0.3336], ["N", 0.3333, 0.5, 0.3336], ["N", 0.5, 0.8333, 0.3336], ["N", 0.5, 0.3333, 0.3336], ["N", 0.6667, 0.6667, 0.3336], ["N", 0.8333, 1.0, 0.3336], ["N", 0.6667, 0.1667, 0.3336], ["N", 0.8333, 0.5, 0.3336], ["N", 0.0, 0.8333, 0.3336], ["N", 1.0, 0.3333, 0.3336], ["H", 0.3333, 1.0, 0.3136], ["H", 0.1667, 0.1667, 0.3136], ["H", 0.3333, 0.5, 0.3136], ["H", 0.5, 0.8333, 0.3136], ["H", 0.6667, 0.6667, 0.3136], ["H", 0.6667, 0.1667, 0.3136], ["H", 0.8333, 0.5, 0.3136], ["H", 0.0, 0.8333, 0.3136], ["H", 1.0, 0.3333, 0.3136], ["Ga", 0.9929, 0.49, 0.9983], ["Ga", 0.1695, 0.8307, 0.9993], ["Ga", 0.0002, 0.0002, 0.007], ["Ga", 0.1726, 0.3385, 0.9992], ["Ga", 0.3312, 0.6617, 0.9996], ["Ga", 0.3305, 0.1619, 0.998], ["Ga", 0.5064, 0.5028, 0.0011], ["Ga", 0.6644, 0.8283, 0.0068], ["Ga", 0.5112, 0.011, 0.9977], ["Ga", 0.67, 0.3353, 0.9961], ["Ga", 0.8436, 0.6724, 0.9985], ["Ga", 0.8515, 0.1656, 0.9995], ["N", 0.1635, 0.6596, 0.0122], ["N", 0.3384, 0.9992, 0.0118], ["N", 0.167, 0.169, 0.0126], ["N", 0.3386, 0.5009, 0.0133], ["N", 0.4995, 0.8348, 0.0115], ["N", 0.4999, 0.3304, 0.0112], ["N", 0.6752, 0.6677, 0.0136], ["N", 0.831, 0.9935, 0.015], ["N", 0.6811, 0.173, 0.0109], ["N", 0.8319, 0.5015, 0.0117], ["N", 0.0063, 0.8364, 0.0134], ["N", 0.0081, 0.3334, 0.0133], ["Ga", 0.1654, 0.6647, 0.0502], ["Ga", 0.3339, 0.9999, 0.05], ["Ga", 0.1693, 0.1697, 0.0513], ["Ga", 0.3336, 0.5001, 0.0509], ["Ga", 0.4974, 0.8339, 0.051], ["Ga", 0.5007, 0.3322, 0.0498], ["Ga", 0.6681, 0.665, 0.0518], ["Ga", 0.833, 0.001, 0.053], ["Ga", 0.6689, 0.1686, 0.0495], ["Ga", 0.8328, 0.4991, 0.0498], ["Ga", 0.0007, 0.8315, 0.0516], ["Ga", 0.0015, 0.3342, 0.0508], ["N", 0.0, 0.5, 0.0634], ["N", 0.1667, 0.8333, 0.0634], ["N", 0.0, 0.0, 0.0634], ["N", 0.1667, 0.3333, 0.0634], ["N", 0.3333, 0.6667, 0.0634], ["N", 0.3333, 0.1667, 0.0634], ["N", 0.5, 0.5, 0.0634], ["N", 0.6667, 0.8333, 0.0634], ["N", 0.5, 0.0, 0.0634], ["N", 0.6667, 0.3333, 0.0634], ["N", 0.8333, 0.6667, 0.0634], ["N", 0.8333, 0.1667, 0.0634], ["Ga", 0.0, 0.5, 0.1018], ["Ga", 0.1667, 0.8333, 0.1018], ["Ga", 0.0, 0.0, 0.1018], ["Ga", 0.1667, 0.3333, 0.1018], ["Ga", 0.3333, 0.6667, 0.1018], ["Ga", 0.3333, 0.1667, 0.1018], ["Ga", 0.5, 0.5, 0.1018], ["Ga", 0.6667, 0.8333, 0.1018], ["Ga", 0.5, 0.0, 0.1018], ["Ga", 0.6667, 0.3333, 0.1018], ["Ga", 0.8333, 0.6667, 0.1018], ["Ga", 0.8333, 0.1667, 0.1018], ["N", 0.1667, 0.6667, 0.1143], ["N", 0.3333, 1.0, 0.1143], ["N", 0.1667, 0.1667, 0.1143], ["N", 0.3333, 0.5, 0.1143], ["N", 0.5, 0.8333, 0.1143], ["N", 0.5, 0.3333, 0.1143], ["N", 0.6667, 0.6667, 0.1143], ["N", 0.8333, 1.0, 0.1143], ["N", 0.6667, 0.1667, 0.1143], ["N", 0.8333, 0.5, 0.1143], ["N", 0.0, 0.8333, 0.1143], ["N", 1.0, 0.3333, 0.1143], ["Ga", 0.1667, 0.6667, 0.1526], ["Ga", 0.3333, 1.0, 0.1526], ["Ga", 0.1667, 0.1667, 0.1526], ["Ga", 0.3333, 0.5, 0.1526], ["Ga", 0.5, 0.8333, 0.1526], ["Ga", 0.5, 0.3333, 0.1526], ["Ga", 0.6667, 0.6667, 0.1526], ["Ga", 0.8333, 1.0, 0.1526], ["Ga", 0.6667, 0.1667, 0.1526], ["Ga", 0.8333, 0.5, 0.1526], ["Ga", 0.0, 0.8333, 0.1526], ["Ga", 1.0, 0.3333, 0.1526], ["N", 0.0, 0.5, 0.1652], ["N", 0.1667, 0.8333, 0.1652], ["N", 0.0, 0.0, 0.1652], ["N", 0.1667, 0.3333, 0.1652], ["N", 0.3333, 0.6667, 0.1652], ["N", 0.3333, 0.1667, 0.1652], ["N", 0.5, 0.5, 0.1652], ["N", 0.6667, 0.8333, 0.1652], ["N", 0.5, 0.0, 0.1652], ["N", 0.6667, 0.3333, 0.1652], ["N", 0.8333, 0.6667, 0.1652], ["N", 0.8333, 0.1667, 0.1652], ["Ga", 0.0, 0.5, 0.2035], ["Ga", 0.1667, 0.8333, 0.2035], ["Ga", 0.0, 0.0, 0.2035], ["Ga", 0.1667, 0.3333, 0.2035], ["Ga", 0.3333, 0.6667, 0.2035], ["Ga", 0.3333, 0.1667, 0.2035], ["Ga", 0.5, 0.5, 0.2035], ["Ga", 0.6667, 0.8333, 0.2035], ["Ga", 0.5, 0.0, 0.2035], ["Ga", 0.6667, 0.3333, 0.2035], ["Ga", 0.8333, 0.6667, 0.2035], ["Ga", 0.8333, 0.1667, 0.2035], ["N", 0.1667, 0.6667, 0.2161], ["N", 0.3333, 1.0, 0.2161], ["N", 0.1667, 0.1667, 0.2161], ["N", 0.3333, 0.5, 0.2161], ["N", 0.5, 0.8333, 0.2161], ["N", 0.5, 0.3333, 0.2161], ["N", 0.6667, 0.6667, 0.2161], ["N", 0.8333, 1.0, 0.2161], ["N", 0.6667, 0.1667, 0.2161], ["N", 0.8333, 0.5, 0.2161], ["N", 0.0, 0.8333, 0.2161], ["N", 1.0, 0.3333, 0.2161], ["H", 0.3333, 1.0, 0.2361], ["H", 0.1667, 0.1667, 0.2361], ["H", 0.3333, 0.5, 0.2361], ["H", 0.5, 0.8333, 0.2361], ["H", 0.6667, 0.6667, 0.2361], ["H", 0.6667, 0.1667, 0.2361], ["H", 0.8333, 0.5, 0.2361], ["H", 0.0, 0.8333, 0.2361], ["H", 1.0, 0.3333, 0.2361], ["Ca", 0.0188, 0.8882, 0.6547], ["Ti", 0.9867, 0.2565, 0.8908], ["O", 0.0256, 0.134, 0.6276], ["O", 0.1335, 0.5713, 0.7169], ["Ca", 0.2259, 0.94, 0.8915], ["Ca", 0.7476, 0.4267, 0.7392], ["O", 0.9505, 0.4763, 0.7571], ["O", 0.813, 0.1484, 0.9037], ["O", 0.3395, 0.8548, 0.6316], ["O", 0.4877, 0.4942, 0.5885], ["Ca", 0.451, 0.1807, 0.9369], ["O", 0.202, 0.0255, 0.6285], ["O", 0.8652, 0.7033, 0.9634], ["O", 0.8053, 0.433, 0.6942], ["Ti", 0.3254, 0.3276, 0.897], ["Ti", 0.3715, 0.5031, 0.9473], ["Ti", 0.8237, 0.5571, 0.6685], ["O", 0.4735, 0.4649, 0.7531], ["O", 0.3324, 0.6469, 0.9637], ["Ti", 0.1739, 0.1507, 0.6062], ["O", 0.682, 0.5166, 0.6462], ["O", 0.4813, 0.9309, 0.7961], ["O", 0.8437, 0.1674, 0.5835], ["O", 0.5373, 0.0693, 0.7], ["Ca", 0.1142, 0.5175, 0.9375], ["Ti", 0.3384, 0.4957, 0.6132], ["O", 0.6706, 0.36, 0.5865], ["Ca", 0.5101, 0.3322, 0.6159], ["Ca", 0.8466, 0.9877, 0.6008], ["Ca", 0.3198, 0.716, 0.8893], ["Ca", 0.4979, 0.6168, 0.8435], ["O", 0.8752, 0.6229, 0.9134], ["O", 0.0424, 0.0173, 0.5831], ["Ca", 0.1475, 0.6591, 0.6133], ["Ti", 0.3362, 0.9912, 0.6106], ["Ca", 0.3536, 0.8457, 0.9443], ["O", 0.488, 0.6338, 0.6321], ["Ca", 0.0606, 0.4876, 0.7954], ["O", 0.8404, 0.7178, 0.6848], ["O", 0.3335, 0.3205, 0.7951], ["O", 0.1911, 0.7735, 0.8618], ["O", 0.3243, 0.6317, 0.5886], ["O", 0.2812, 0.174, 0.7412], ["Ti", 0.8456, 0.0416, 0.6564], ["Ca", 0.157, 0.2672, 0.6624], ["O", 0.6845, 0.1753, 0.8422], ["O", 0.1942, 0.8464, 0.5875], ["O", 0.8149, 0.8587, 0.6397], ["O", 0.9998, 0.4924, 0.5874], ["Ca", 0.0865, 0.1177, 0.9452], ["O", 0.4298, 0.9521, 0.9049], ["O", 0.9532, 0.467, 0.8381], ["O", 0.8977, 0.2346, 0.7282], ["O", 0.5593, 0.2593, 0.7658], ["O", 0.5341, 0.5635, 0.9666], ["Ca", 0.2064, 0.3104, 0.8323], ["Ca", 0.344, 0.0351, 0.7198], ["O", 0.0914, 0.8866, 0.7184], ["Ca", 0.0047, 0.3235, 0.6105], ["O", 0.2098, 0.3617, 0.9628], ["O", 0.3603, 0.4102, 0.8645], ["O", 0.3642, 0.8711, 0.7405], ["Ca", 0.6352, 0.7141, 0.67], ["Ca", 0.5061, 0.8236, 0.6074], ["Ti", 0.8718, 0.2813, 0.8366], ["O", 0.0282, 0.4301, 0.8964], ["Ti", 0.9038, 0.8079, 0.7175], ["Ca", 0.0907, 0.7076, 0.7438], ["O", 0.3353, 0.1572, 0.587], ["Ca", 0.6023, 0.9132, 0.7192], ["O", 0.3419, 0.1782, 0.8945], ["Ca", 0.6744, 0.1782, 0.6039], ["Ca", 0.6533, 0.6939, 0.7535], ["O", 0.9939, 0.2304, 0.8546], ["Ca", 0.7696, 0.2073, 0.9467], ["Ca", 0.5198, 0.9947, 0.6585], ["O", 0.5591, 0.6063, 0.8012], ["O", 0.3116, 0.324, 0.6285], ["Ti", 0.0126, 0.7542, 0.9358], ["O", 0.552, 0.6964, 0.7112], ["O", 0.183, 0.3225, 0.5869], ["O", 0.1496, 0.7201, 0.9172], ["O", 0.8989, 0.1255, 0.9673], ["O", 0.4912, 0.1324, 0.6306], ["O", 0.4865, 0.9964, 0.5857], ["O", 0.9914, 0.621, 0.6527], ["Ca", 0.6826, 0.6521, 0.6107], ["O", 0.2916, 0.5329, 0.8158], ["O", 0.8812, 0.2558, 0.8025], ["Ca", 0.7677, 0.2136, 0.6932], ["O", 0.5315, 0.0337, 0.9623], ["O", 0.9969, 0.0456, 0.6793], ["O", 0.1317, 0.2421, 0.9065], ["O", 0.8341, 0.9075, 0.7328], ["O", 0.9436, 0.4229, 0.9652], ["O", 0.4855, 0.7947, 0.858], ["Ca", 0.9888, 0.5949, 0.8781], ["Ca", 0.6897, 0.5312, 0.9402], ["O", 0.2828, 0.1348, 0.9638], ["O", 0.7063, 0.9659, 0.6806], ["Ti", 0.4071, 0.2863, 0.7643], ["O", 0.4373, 0.6804, 0.7644], ["O", 0.6693, 0.8048, 0.584], ["O", 0.202, 0.7206, 0.7855], ["O", 0.0621, 0.9223, 0.923], ["O", 0.841, 0.6623, 0.7404], ["O", 0.3293, 0.5526, 0.9165], ["Ti", 0.3754, 0.8051, 0.7716], ["Ca", 0.6074, 0.0181, 0.8767], ["O", 0.6472, 0.3302, 0.9602], ["Ca", 0.3195, 0.7839, 0.8288], ["Ca", 0.343, 0.5319, 0.7248], ["Ca", 0.0766, 0.4874, 0.6751], ["O", 0.9198, 0.2434, 0.6608], ["O", 0.191, 0.4843, 0.6356], ["Ti", 0.3916, 0.5186, 0.7872], ["Ti", 0.0452, 0.4079, 0.7369], ["Ca", 0.0462, 0.1352, 0.7216], ["O", 0.1738, 0.4236, 0.7613], ["Ca", 0.64, 0.1563, 0.7968], ["O", 0.7032, 0.0245, 0.631], ["O", 0.1621, 0.3551, 0.7029], ["O", 0.4492, 0.402, 0.9251], ["O", 0.1515, 0.7973, 0.9647]]}, "structure_after_r2scan": {"lattice_angstrom": [[9.567, 5.524, 0.0], [-9.567, 5.524, 0.0], [0.0, 0.0, 51.042]], "sites_fractional": [["Ga", 0.9994, 0.5, 0.5519], ["Ga", 0.1704, 0.8357, 0.5515], ["Ga", 0.0056, 0.0048, 0.548], ["Ga", 0.1668, 0.3333, 0.5505], ["Ga", 0.3276, 0.6604, 0.5518], ["Ga", 0.333, 0.1671, 0.5505], ["Ga", 0.4932, 0.4959, 0.5524], ["Ga", 0.6639, 0.8302, 0.5487], ["Ga", 0.4953, 0.0009, 0.5494], ["Ga", 0.6647, 0.3392, 0.5513], ["Ga", 0.8333, 0.6651, 0.5422], ["Ga", 0.8338, 0.1701, 0.5482], ["N", 0.1662, 0.6677, 0.5382], ["N", 0.3304, 0.0014, 0.5368], ["N", 0.1703, 0.1706, 0.5364], ["N", 0.3327, 0.5, 0.5376], ["N", 0.4954, 0.8309, 0.5381], ["N", 0.4971, 0.3348, 0.5377], ["N", 0.6627, 0.661, 0.5371], ["N", 0.8332, 0.9986, 0.537], ["N", 0.6638, 0.1695, 0.5375], ["N", 0.8343, 0.4988, 0.5367], ["N", 0.0019, 0.8338, 0.5373], ["N", 0.0028, 0.3365, 0.5371], ["Ga", 0.1669, 0.6667, 0.4999], ["Ga", 0.333, 0.0007, 0.499], ["Ga", 0.1686, 0.1688, 0.4987], ["Ga", 0.3332, 0.5001, 0.4996], ["Ga", 0.4979, 0.8326, 0.4995], ["Ga", 0.4993, 0.3336, 0.4996], ["Ga", 0.6635, 0.6651, 0.4983], ["Ga", 0.8333, 0.0002, 0.4988], ["Ga", 0.6657, 0.1671, 0.4993], ["Ga", 0.8337, 0.497, 0.4984], ["Ga", 0.0028, 0.8353, 0.4983], ["Ga", 0.0015, 0.3345, 0.4992], ["N", 0.0, 0.5, 0.4863], ["N", 0.1667, 0.8333, 0.4863], ["N", 0.0, 0.0, 0.4863], ["N", 0.1667, 0.3333, 0.4863], ["N", 0.3333, 0.6667, 0.4863], ["N", 0.3333, 0.1667, 0.4863], ["N", 0.5, 0.5, 0.4863], ["N", 0.6667, 0.8333, 0.4863], ["N", 0.5, 0.0, 0.4863], ["N", 0.6667, 0.3333, 0.4863], ["N", 0.8333, 0.6667, 0.4863], ["N", 0.8333, 0.1667, 0.4863], ["Ga", 0.0, 0.5, 0.4479], ["Ga", 0.1667, 0.8333, 0.4479], ["Ga", 0.0, 0.0, 0.4479], ["Ga", 0.1667, 0.3333, 0.4479], ["Ga", 0.3333, 0.6667, 0.4479], ["Ga", 0.3333, 0.1667, 0.4479], ["Ga", 0.5, 0.5, 0.4479], ["Ga", 0.6667, 0.8333, 0.4479], ["Ga", 0.5, 0.0, 0.4479], ["Ga", 0.6667, 0.3333, 0.4479], ["Ga", 0.8333, 0.6667, 0.4479], ["Ga", 0.8333, 0.1667, 0.4479], ["N", 0.1667, 0.6667, 0.4354], ["N", 0.3333, 1.0, 0.4354], ["N", 0.1667, 0.1667, 0.4354], ["N", 0.3333, 0.5, 0.4354], ["N", 0.5, 0.8333, 0.4354], ["N", 0.5, 0.3333, 0.4354], ["N", 0.6667, 0.6667, 0.4354], ["N", 0.8333, 1.0, 0.4354], ["N", 0.6667, 0.1667, 0.4354], ["N", 0.8333, 0.5, 0.4354], ["N", 0.0, 0.8333, 0.4354], ["N", 1.0, 0.3333, 0.4354], ["Ga", 0.1667, 0.6667, 0.397], ["Ga", 0.3333, 1.0, 0.397], ["Ga", 0.1667, 0.1667, 0.397], ["Ga", 0.3333, 0.5, 0.397], ["Ga", 0.5, 0.8333, 0.397], ["Ga", 0.5, 0.3333, 0.397], ["Ga", 0.6667, 0.6667, 0.397], ["Ga", 0.8333, 1.0, 0.397], ["Ga", 0.6667, 0.1667, 0.397], ["Ga", 0.8333, 0.5, 0.397], ["Ga", 0.0, 0.8333, 0.397], ["Ga", 1.0, 0.3333, 0.397], ["N", 0.0, 0.5, 0.3845], ["N", 0.1667, 0.8333, 0.3845], ["N", 0.0, 0.0, 0.3845], ["N", 0.1667, 0.3333, 0.3845], ["N", 0.3333, 0.6667, 0.3845], ["N", 0.3333, 0.1667, 0.3845], ["N", 0.5, 0.5, 0.3845], ["N", 0.6667, 0.8333, 0.3845], ["N", 0.5, 0.0, 0.3845], ["N", 0.6667, 0.3333, 0.3845], ["N", 0.8333, 0.6667, 0.3845], ["N", 0.8333, 0.1667, 0.3845], ["Ga", 0.0, 0.5, 0.3462], ["Ga", 0.1667, 0.8333, 0.3462], ["Ga", 0.0, 0.0, 0.3462], ["Ga", 0.1667, 0.3333, 0.3462], ["Ga", 0.3333, 0.6667, 0.3462], ["Ga", 0.3333, 0.1667, 0.3462], ["Ga", 0.5, 0.5, 0.3462], ["Ga", 0.6667, 0.8333, 0.3462], ["Ga", 0.5, 0.0, 0.3462], ["Ga", 0.6667, 0.3333, 0.3462], ["Ga", 0.8333, 0.6667, 0.3462], ["Ga", 0.8333, 0.1667, 0.3462], ["N", 0.1667, 0.6667, 0.3336], ["N", 0.3333, 1.0, 0.3336], ["N", 0.1667, 0.1667, 0.3336], ["N", 0.3333, 0.5, 0.3336], ["N", 0.5, 0.8333, 0.3336], ["N", 0.5, 0.3333, 0.3336], ["N", 0.6667, 0.6667, 0.3336], ["N", 0.8333, 1.0, 0.3336], ["N", 0.6667, 0.1667, 0.3336], ["N", 0.8333, 0.5, 0.3336], ["N", 0.0, 0.8333, 0.3336], ["N", 1.0, 0.3333, 0.3336], ["H", 0.3333, 1.0, 0.3136], ["H", 0.1667, 0.1667, 0.3136], ["H", 0.3333, 0.5, 0.3136], ["H", 0.5, 0.8333, 0.3136], ["H", 0.6667, 0.6667, 0.3136], ["H", 0.6667, 0.1667, 0.3136], ["H", 0.8333, 0.5, 0.3136], ["H", 0.0, 0.8333, 0.3136], ["H", 1.0, 0.3333, 0.3136], ["Ga", 0.9895, 0.489, 0.9982], ["Ga", 0.166, 0.8295, 0.9994], ["Ga", 0.9995, 0.9996, 0.0071], ["Ga", 0.171, 0.3388, 0.9994], ["Ga", 0.3295, 0.6624, 0.9994], ["Ga", 0.3275, 0.1614, 0.9976], ["Ga", 0.5037, 0.5034, 0.0009], ["Ga", 0.664, 0.8293, 0.0062], ["Ga", 0.5087, 0.0109, 0.9976], ["Ga", 0.6667, 0.3356, 0.9958], ["Ga", 0.8405, 0.6716, 0.9988], ["Ga", 0.8488, 0.1658, 0.999], ["N", 0.1616, 0.6592, 0.012], ["N", 0.3356, 0.9988, 0.0116], ["N", 0.1657, 0.1694, 0.0126], ["N", 0.3367, 0.5018, 0.0132], ["N", 0.4985, 0.8348, 0.0113], ["N", 0.4973, 0.3307, 0.011], ["N", 0.6727, 0.6677, 0.0134], ["N", 0.8304, 0.9945, 0.0147], ["N", 0.6789, 0.1733, 0.0106], ["N", 0.8294, 0.5009, 0.0117], ["N", 0.0037, 0.8351, 0.0134], ["N", 0.0058, 0.333, 0.0132], ["Ga", 0.165, 0.6645, 0.0501], ["Ga", 0.3337, 1.0, 0.0499], ["Ga", 0.1693, 0.1698, 0.0513], ["Ga", 0.3334, 0.5002, 0.0509], ["Ga", 0.4973, 0.8339, 0.0508], ["Ga", 0.5003, 0.3322, 0.0497], ["Ga", 0.6679, 0.6652, 0.0516], ["Ga", 0.8327, 0.001, 0.0527], ["Ga", 0.6687, 0.1688, 0.0494], ["Ga", 0.8323, 0.499, 0.0498], ["Ga", 0.0005, 0.8313, 0.0516], ["Ga", 0.0012, 0.3341, 0.0507], ["N", 0.0, 0.5, 0.0634], ["N", 0.1667, 0.8333, 0.0634], ["N", 0.0, 0.0, 0.0634], ["N", 0.1667, 0.3333, 0.0634], ["N", 0.3333, 0.6667, 0.0634], ["N", 0.3333, 0.1667, 0.0634], ["N", 0.5, 0.5, 0.0634], ["N", 0.6667, 0.8333, 0.0634], ["N", 0.5, 0.0, 0.0634], ["N", 0.6667, 0.3333, 0.0634], ["N", 0.8333, 0.6667, 0.0634], ["N", 0.8333, 0.1667, 0.0634], ["Ga", 0.0, 0.5, 0.1018], ["Ga", 0.1667, 0.8333, 0.1018], ["Ga", 0.0, 0.0, 0.1018], ["Ga", 0.1667, 0.3333, 0.1018], ["Ga", 0.3333, 0.6667, 0.1018], ["Ga", 0.3333, 0.1667, 0.1018], ["Ga", 0.5, 0.5, 0.1018], ["Ga", 0.6667, 0.8333, 0.1018], ["Ga", 0.5, 0.0, 0.1018], ["Ga", 0.6667, 0.3333, 0.1018], ["Ga", 0.8333, 0.6667, 0.1018], ["Ga", 0.8333, 0.1667, 0.1018], ["N", 0.1667, 0.6667, 0.1143], ["N", 0.3333, 1.0, 0.1143], ["N", 0.1667, 0.1667, 0.1143], ["N", 0.3333, 0.5, 0.1143], ["N", 0.5, 0.8333, 0.1143], ["N", 0.5, 0.3333, 0.1143], ["N", 0.6667, 0.6667, 0.1143], ["N", 0.8333, 1.0, 0.1143], ["N", 0.6667, 0.1667, 0.1143], ["N", 0.8333, 0.5, 0.1143], ["N", 0.0, 0.8333, 0.1143], ["N", 1.0, 0.3333, 0.1143], ["Ga", 0.1667, 0.6667, 0.1526], ["Ga", 0.3333, 1.0, 0.1526], ["Ga", 0.1667, 0.1667, 0.1526], ["Ga", 0.3333, 0.5, 0.1526], ["Ga", 0.5, 0.8333, 0.1526], ["Ga", 0.5, 0.3333, 0.1526], ["Ga", 0.6667, 0.6667, 0.1526], ["Ga", 0.8333, 1.0, 0.1526], ["Ga", 0.6667, 0.1667, 0.1526], ["Ga", 0.8333, 0.5, 0.1526], ["Ga", 0.0, 0.8333, 0.1526], ["Ga", 1.0, 0.3333, 0.1526], ["N", 0.0, 0.5, 0.1652], ["N", 0.1667, 0.8333, 0.1652], ["N", 0.0, 0.0, 0.1652], ["N", 0.1667, 0.3333, 0.1652], ["N", 0.3333, 0.6667, 0.1652], ["N", 0.3333, 0.1667, 0.1652], ["N", 0.5, 0.5, 0.1652], ["N", 0.6667, 0.8333, 0.1652], ["N", 0.5, 0.0, 0.1652], ["N", 0.6667, 0.3333, 0.1652], ["N", 0.8333, 0.6667, 0.1652], ["N", 0.8333, 0.1667, 0.1652], ["Ga", 0.0, 0.5, 0.2035], ["Ga", 0.1667, 0.8333, 0.2035], ["Ga", 0.0, 0.0, 0.2035], ["Ga", 0.1667, 0.3333, 0.2035], ["Ga", 0.3333, 0.6667, 0.2035], ["Ga", 0.3333, 0.1667, 0.2035], ["Ga", 0.5, 0.5, 0.2035], ["Ga", 0.6667, 0.8333, 0.2035], ["Ga", 0.5, 0.0, 0.2035], ["Ga", 0.6667, 0.3333, 0.2035], ["Ga", 0.8333, 0.6667, 0.2035], ["Ga", 0.8333, 0.1667, 0.2035], ["N", 0.1667, 0.6667, 0.2161], ["N", 0.3333, 1.0, 0.2161], ["N", 0.1667, 0.1667, 0.2161], ["N", 0.3333, 0.5, 0.2161], ["N", 0.5, 0.8333, 0.2161], ["N", 0.5, 0.3333, 0.2161], ["N", 0.6667, 0.6667, 0.2161], ["N", 0.8333, 1.0, 0.2161], ["N", 0.6667, 0.1667, 0.2161], ["N", 0.8333, 0.5, 0.2161], ["N", 0.0, 0.8333, 0.2161], ["N", 1.0, 0.3333, 0.2161], ["H", 0.3333, 1.0, 0.2361], ["H", 0.1667, 0.1667, 0.2361], ["H", 0.3333, 0.5, 0.2361], ["H", 0.5, 0.8333, 0.2361], ["H", 0.6667, 0.6667, 0.2361], ["H", 0.6667, 0.1667, 0.2361], ["H", 0.8333, 0.5, 0.2361], ["H", 0.0, 0.8333, 0.2361], ["H", 1.0, 0.3333, 0.2361], ["Ca", 0.0084, 0.8994, 0.6557], ["Ti", 0.9665, 0.2555, 0.8903], ["O", 0.0167, 0.1419, 0.6278], ["O", 0.1168, 0.5843, 0.7161], ["Ca", 0.2126, 0.9434, 0.8918], ["Ca", 0.7305, 0.434, 0.7387], ["O", 0.9334, 0.4879, 0.756], ["O", 0.7934, 0.144, 0.9028], ["O", 0.3313, 0.8613, 0.6314], ["O", 0.481, 0.4999, 0.5886], ["Ca", 0.4409, 0.1851, 0.9357], ["O", 0.1913, 0.0293, 0.6286], ["O", 0.856, 0.7015, 0.9636], ["O", 0.7954, 0.4446, 0.6937], ["Ti", 0.3096, 0.3361, 0.8967], ["Ti", 0.3625, 0.5044, 0.9471], ["Ti", 0.8106, 0.5698, 0.6686], ["O", 0.4447, 0.4745, 0.7518], ["O", 0.3258, 0.6486, 0.9631], ["Ti", 0.1656, 0.1564, 0.6066], ["O", 0.6701, 0.5208, 0.6459], ["O", 0.4556, 0.9442, 0.7964], ["O", 0.836, 0.1721, 0.5834], ["O", 0.5214, 0.0794, 0.7001], ["Ca", 0.1025, 0.5155, 0.9371], ["Ti", 0.3301, 0.502, 0.6132], ["O", 0.6628, 0.3635, 0.5861], ["Ca", 0.5017, 0.338, 0.6156], ["Ca", 0.8392, 0.9935, 0.6011], ["Ca", 0.3063, 0.7175, 0.8892], ["Ca", 0.4815, 0.6213, 0.842], ["O", 0.8631, 0.6294, 0.9132], ["O", 0.0346, 0.0244, 0.5834], ["Ca", 0.139, 0.6669, 0.6133], ["Ti", 0.3266, 0.9969, 0.6102], ["Ca", 0.3436, 0.8486, 0.9445], ["O", 0.4789, 0.6408, 0.6321], ["Ca", 0.0349, 0.4938, 0.7947], ["O", 0.8201, 0.7266, 0.6852], ["O", 0.3065, 0.328, 0.7941], ["O", 0.1754, 0.7765, 0.8622], ["O", 0.3169, 0.6361, 0.5884], ["O", 0.2605, 0.1833, 0.7403], ["Ti", 0.835, 0.0533, 0.6561], ["Ca", 0.1448, 0.2811, 0.6621], ["O", 0.662, 0.1835, 0.8431], ["O", 0.187, 0.8519, 0.5871], ["O", 0.805, 0.8681, 0.6402], ["O", 0.9946, 0.5005, 0.587], ["Ca", 0.079, 0.1217, 0.9447], ["O", 0.4158, 0.9573, 0.9049], ["O", 0.9284, 0.4749, 0.8384], ["O", 0.8795, 0.2452, 0.7275], ["O", 0.5381, 0.2748, 0.7657], ["O", 0.5257, 0.5631, 0.9664], ["Ca", 0.1864, 0.3176, 0.8321], ["Ca", 0.3247, 0.0454, 0.7189], ["O", 0.0679, 0.8945, 0.7184], ["Ca", 0.9977, 0.3307, 0.6097], ["O", 0.2034, 0.3617, 0.9628], ["O", 0.3422, 0.417, 0.864], ["O", 0.3335, 0.8802, 0.7408], ["Ca", 0.6219, 0.7307, 0.67], ["Ca", 0.4973, 0.8295, 0.607], ["Ti", 0.848, 0.2893, 0.8366], ["O", 0.0024, 0.4266, 0.8969], ["Ti", 0.8804, 0.8149, 0.7181], ["Ca", 0.072, 0.7177, 0.7432], ["O", 0.3268, 0.1619, 0.5871], ["Ca", 0.5946, 0.9297, 0.7196], ["O", 0.3198, 0.1822, 0.8942], ["Ca", 0.6658, 0.1822, 0.6038], ["Ca", 0.6289, 0.7001, 0.7541], ["O", 0.9728, 0.2377, 0.8537], ["Ca", 0.7574, 0.2037, 0.9464], ["Ca", 0.5071, 0.002, 0.6585], ["O", 0.5322, 0.6136, 0.7995], ["O", 0.3023, 0.3301, 0.6289], ["Ti", 0.002, 0.7549, 0.9361], ["O", 0.5351, 0.7116, 0.7109], ["O", 0.1766, 0.3276, 0.5869], ["O", 0.1371, 0.719, 0.917], ["O", 0.889, 0.1251, 0.9663], ["O", 0.4823, 0.1384, 0.63], ["O", 0.4791, 0.0011, 0.5854], ["O", 0.9792, 0.6382, 0.6529], ["Ca", 0.6737, 0.6594, 0.6113], ["O", 0.2662, 0.5383, 0.8155], ["O", 0.851, 0.2652, 0.8023], ["Ca", 0.752, 0.2235, 0.6922], ["O", 0.5252, 0.0323, 0.9622], ["O", 0.9851, 0.06, 0.6792], ["O", 0.1135, 0.2454, 0.906], ["O", 0.8123, 0.917, 0.733], ["O", 0.9352, 0.4217, 0.9652], ["O", 0.466, 0.7966, 0.8573], ["Ca", 0.9741, 0.5978, 0.8785], ["Ca", 0.6796, 0.5319, 0.9401], ["O", 0.2757, 0.1338, 0.9636], ["O", 0.6956, 0.9815, 0.6808], ["Ti", 0.384, 0.2979, 0.7636], ["O", 0.4146, 0.6944, 0.7638], ["O", 0.6634, 0.8104, 0.584], ["O", 0.1787, 0.7279, 0.7857], ["O", 0.0531, 0.9241, 0.9237], ["O", 0.8163, 0.6684, 0.7408], ["O", 0.3123, 0.5454, 0.9157], ["Ti", 0.3516, 0.8178, 0.7717], ["Ca", 0.5908, 0.0193, 0.8763], ["O", 0.6386, 0.3302, 0.9599], ["Ca", 0.2984, 0.7852, 0.8288], ["Ca", 0.3242, 0.5511, 0.7237], ["Ca", 0.0579, 0.4969, 0.6743], ["O", 0.9055, 0.2546, 0.6596], ["O", 0.1804, 0.4913, 0.6355], ["Ti", 0.3617, 0.5259, 0.7859], ["Ti", 0.0289, 0.419, 0.7357], ["Ca", 0.0275, 0.1444, 0.7213], ["O", 0.1569, 0.4388, 0.7608], ["Ca", 0.6109, 0.1685, 0.7978], ["O", 0.6905, 0.0281, 0.6307], ["O", 0.1408, 0.3675, 0.7031], ["O", 0.4378, 0.404, 0.9247], ["O", 0.1422, 0.7955, 0.9647]]}, "definitions": "The barrier for holes is the channel's valence edge less the insulator's, and that for electrons is the insulator's conduction edge less the channel's. By our own rule, the glass's valence edge passes over one filled level for every 20 anions, which in oxides usually puts it 0.2 to 0.7 eV under the highest, and with nitrogen can put it further. Its conduction edge passes over up to as many empty levels that are spread over fewer than ten atoms.", "run_times": ["r²SCAN and HSE06 on the channel's crystal (4 atoms): 11 s on 16 vCPUs (Intel Xeon).", "melt, quench and vibrations of the glass with PET-MAD, 6 runs (108 atoms): 2,183 to 3,921 s each on 4 vCPUs (AMD EPYC).", "r²SCAN relaxation of the glass in the DFT code, 6 runs (108 atoms): 169 to 1,045 s each on 16 vCPUs (Intel Xeon).", "levels of the glass in the DFT code, once with HSE06 and twice with dielectric-dependent PBE0, 6 runs (108 atoms): 362 to 1,057 s each on 16 vCPUs (AMD EPYC, Intel Xeon).", "melt and quench of the insulator on the channel with PET-MAD, 10 runs (292 atoms): 679 to 2,057 s each on 16 vCPUs (AMD EPYC, Intel Xeon).", "r²SCAN relaxation of the stack in the DFT code, 10 runs (382 atoms): 493 to 1,158 s each on 16 vCPUs (AMD EPYC, Intel Xeon)."]}